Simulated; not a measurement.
{"formula": "MgZn2O3", "space_group": "Imm2", "property": "point defect", "of": {"defect": "Zn on Mg's site"}, "method": {"name": "r²SCAN supercell at one k-point, searched from several starting structures in PBEsol, corrected for its size, and set against HSE06's band edges", "program": "VASP 6.6.1, with our DFT code for the band edges and the permittivity, and pydefect 0.10.1 for the correction"}, "notes": ["Charges from +2 to −2 were calculated, in a supercell of 54 atoms whose images lie 9.6 Å apart. There, at one mean-value k-point, away from Γ, VASP relaxed 17 defect structures with PBEsol, and then, with r²SCAN, the best at each charge that the defect held. A relaxation stops, often at its first step in the second functional, once it is predicted to gain under 4 meV more in the first or 8 meV in the second, and that gain is counted. One that runs out of steps may have up to 50 meV left. The size correction (after Kumagai and Oba) uses a static permittivity of 7.5 to 7.8 by axis.", "O₂ is taken as no richer than at 1000 K and 1 bar, and all else is at 0 K.", "An electron that might trap itself beside it wasn't sought. Only the nearest neighbours are listed, so longer bonds may be left out. HSE06 often makes so wide a gap too narrow, by a few tenths of an eV or, in the widest, by over 2 eV, so levels may lie further from one edge or both than is given, and one just inside the true gap may be missed. The edges' error also passes into the formation energies of charged states, and of those with a shallow or localised carrier.", "The remaining notes are on the crystal's structure and ground state.", "The gap of an oxide of Zn, Cd, In or tetravalent Sn in r²SCAN is often half the real one."], "caution": "Some of these results are doubtful; see the notes after them.", "values": {"host_band_gap_eV": 3.21, "stable_charges": [0], "transition_levels": [], "formation_energy_with_fermi_level_at_valence_band_top_eV": {"0": -0.13}, "formation_energy_with_fermi_level_in_mid_gap_eV": -0.13, "growth_for_these_energies": {"favours_the_defect": "most", "chemical_potentials_from_elements_at_0_K_eV": {"Zn": 0.0, "Mg": -2.67}, "in_equilibrium_with": ["the phases into which the crystal would decompose, in its place", "solid MgO from the Materials Project", "solid ZnO from the Materials Project"]}}, "structure": {"cell": {"a": 3.231, "b": 9.662, "c": 4.536}, "sites": [["Mg", "2a", 0, 0, 0], ["Zn", "4d", 0, 0.3333, 0.9961], ["O", "2b", 0, 0.5, 0.7443], ["O", "4d", 0, 0.1656, 0.7481]], "relaxed_in": "r²SCAN", "starting_structure": "a calculated one from the Alexandria database"}, "ground_state": {"method": "r²SCAN", "program": "our DFT code", "energy_above_hull_meV_per_atom": 47, "magnetic_order": "none"}, "notes_on_the_results": {"notes": ["Its formation energy is below zero at every Fermi level, so either the crystal takes up this defect in bulk, or a competing phase that would limit it isn't listed.", "Aligned by the mean electrostatic potential, HSE06's valence-band top lies 0.91 eV below r²SCAN's, and its conduction-band bottom 0.31 eV above r²SCAN's, whose gap is 1.98 eV with the supercell's settings. Unless it is said below, a deep level stays put while those edges move, so its depth changes by that edge's shift.", "The defect is neutral at every Fermi level, with no level in the gap.", "At a charge of 0, it has 4 O at 1.97 Å, where Mg had 4 O at 1.96 Å.", "These energies put the crystal 47 meV per atom above its competing phases of other formulas, so it is taken as level with them, which narrows the chemical potentials' range or fixes them.", "With the Fermi level at the valence-band top, the formation energy is 2.15 eV at a charge of +2. By these runs that charge is never stable, and in a larger cell the defect may not keep it."], "on_the_method": {"known_error": "This sort of defect wasn't checked systematically, but donors' levels deeper than 0.1 eV were 0.4 eV from measured ones on average, and anion vacancies' 0.6 eV; formation energies were 0.5 eV off for Schottky and Frenkel pairs, nearly all in halides, and a like calculation of neutral oxygen vacancies was 0.8 eV off."}}, "run_times": {"this_property": ["Our DFT code, r²SCAN single point (6 atoms, 128 k-points): 6 s on 4 vCPUs (AMD EPYC).", "Our DFT code, HSE06 single point with band energies (6 atoms, 135 k-points, bands at 1 k-point): 20 s on 16 vCPUs (AMD EPYC).", "Our DFT code, r²SCAN single point with band energies (6 atoms, 243 k-points, bands at 4 k-points): 9 s on 4 vCPUs (AMD EPYC).", "Our DFT code, r²SCAN DFPT Γ-point phonons, permittivity and Born charges with their ground state (6 atoms, 192 k-points, further k-points of its own for the field's response): 48 s on 4 vCPUs (Intel Xeon 6975P-C).", "pydefect, finite-size charge corrections, 17 runs: 2 to 3 s each on 4 vCPUs (AMD EPYC), summing to 41 s.", "Its runs, timed or not, include those on the perfect crystal, and any on an element, but not those behind its hull of competing phases."]}}